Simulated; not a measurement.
{"formula": "Hf4ZnC2P", "space_group": "P-6m2", "property": "orbital make-up of the electronic states", "method": {"name": "r²SCAN, with Löwdin's projections of the states", "program": "our DFT code", "known_error": "In our tests on 61 crystals, our DFT code and VASP agreed within 0.05 eV on a centre and 1 point on a share nine times in ten, but another choice of orbitals often changes a share by 10 to 60% of itself, and typically moves a centre by 0.1 eV, or by 0.3 for an early metal's d and 0.7 for a metal's p."}, "notes": ["Our DFT code projects the states on free atoms' orbitals, made orthogonal by Löwdin's method, and our own script averages over energy, so counts and shares are approximate.", "A shell's centre is the mean energy of the middle 80% of its filled states, over all its element's atoms, and its marks are the means around their 10% and 90% points. Its count includes its share of the bonds, so a formally empty shell has one too.", "In our tests against measurement (in arXiv:1505.05245 and arXiv:2007.11150), r²SCAN put the d states of Zn and Cd 1.6 to 3.2 eV too high.", "Energies are from the Fermi level, and states are counted down to −17 eV. A shell may have gaps between its marks, so its centre is a mean and needn't be a level. Weight in a distant band can pull a mark far out, and the centre too.", "Densities of states are of both spins, and are converged to about 5%, except beside narrow peaks and in dips. Those at the Fermi level are averaged over about 0.1 eV, so beside a steep edge they take in its tail.", "The rest of the states lies in shells that aren't named, such as most elements' outer s, or in no orbital, as between the atoms. Most metals' empty p shells aren't projected on, so their neighbours' counts and shares take in part of that weight.", "These states are calculated without spin–orbit coupling, which would split Hf 5d."], "structure": {"cell": {"a": 3.344, "c": 13.006}, "sites": [["Hf", "2g", 0, 0, 0.3638], ["Hf", "2h", "1/3", "2/3", 0.1705], ["Zn", "1a", 0, 0, 0], ["C", "2i", "2/3", "1/3", 0.2657], ["P", "1d", "1/3", "2/3", 0.5]], "relaxed_in": "r²SCAN", "starting_structure": "a calculated one from the Open Quantum Materials Database"}, "values": {"filled_shells": {"Hf 5d": {"electrons_per_atom": 3.0, "centre_eV": null, "lower_mark_eV": null, "upper_mark_eV": -0.5}, "Zn 3d": {"electrons_per_atom": 9.9, "centre_eV": -6.9, "lower_mark_eV": -7.0, "upper_mark_eV": -6.8}, "C 2p": {"electrons_per_atom": 3.4, "centre_eV": -3.38, "lower_mark_eV": -5.2, "upper_mark_eV": -2.2}, "P 3p": {"electrons_per_atom": 3.8, "centre_eV": -3.26, "lower_mark_eV": -5.6, "upper_mark_eV": -0.9}}, "states_at_the_fermi_level_per_eV_per_atom": 0.44, "mean_states_per_eV_per_atom_in_ranges_from_the_fermi_level": {"−1.5 to 0 eV": 0.48, "−0.3 to 0 eV": 0.45, "0 to 0.3 eV": 0.47, "0 to 1.5 eV": 0.28}, "shares_at_the_fermi_level_percent": {"Hf 5d": 71, "C 2p": 6, "P 3p": 6, "Zn 3d": 1, "the rest": 16}, "states_at_the_fermi_level_per_eV_per_atom_of_its_element": {"Hf 5d": 0.62, "Zn 3d": 0.023, "C 2p": 0.11, "P 3p": 0.22}}, "ground_state": {"method": "r²SCAN", "program": "our DFT code", "energy_above_hull_meV_per_atom": 98, "magnetic_order": "none"}, "notes_on_the_results": {"notes": ["Part of Hf 5d lies far down, among the s bands, which pull its lower mark down to −8.7 eV, and can pull its centre too, which comes out at −2.99 eV, so neither is given as a value.", "Within 1.5 eV of the Fermi level the density of states, per eV and atom and averaged over about 0.1 eV, is highest (1.06) at −0.85 eV. It stays above half of that from −1.03 to −0.63 eV. Within 1.5 eV of the Fermi level it is lowest (0.13) at +1.15 eV."]}, "run_times": {"this_property": ["Our DFT code, r²SCAN single point with density of states (8 atoms, 432 k-points, 2,645-point k-mesh for the density of states): 69 s on 4 vCPUs (AMD EPYC)."]}}